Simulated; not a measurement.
{"formula": "Ba2Sr(BO3)2", "space_group": "C2/m", "property": "phonon spectrum", "method": {"name": "harmonic phonons by finite displacements in r²SCAN", "program": "The DFT code for the forces and phonopy 4.13 for the interpolation, with our own scripts for the force constants and sums", "known_error": "In our tests of r²SCAN on insulators without moments, the highest optical frequency at Γ, without any longitudinal shift, was typically 1.3% from the measured one (91 crystals) and the entropy at 298 K 1.2% (62), with nine in ten within about 6 and 4%, but one soft polar mode was 30% too low."}, "notes": ["The force constants are from frozen waves at 6 distinct wavevectors, on a superlattice that is at least 10 Å across.", "The LO–TO splitting is from Born charges and ε∞ found by perturbation theory with r²SCAN.", "The optical frequencies at Γ are without the shift of the longitudinal modes.", "The sums over the modes are given whether or not the crystal survives to each temperature, and leave out anharmonicity and thermal expansion.", "An instability between the calculated wavevectors could be missed, as could a weak one to a uniform strain.", "The Debye temperature is that of a Debye spectrum with the same mean frequency, and can lie far from the usual one, which rests on the sound waves.", "The dispersion's lines are in the reciprocal axes of the conventional cell, and run from Γ up to the wave that doubles the primitive cell. A point with * is interpolated, which is least sure for the lowest branches, and can make a real mode imaginary. At ζ = 0 the longitudinal modes have their shift for that direction.", "Wavevectors q are in the reciprocal axes of the conventional cell.", "The remaining notes are on the crystal's structure and ground state.", "The gap in r²SCAN is typically 20 to 30% too narrow, by our tests."], "values": {"has_imaginary_modes": false, "highest_frequency_cm-1": 1328, "optical_frequencies_at_gamma_cm-1": [80, 87, 104, 115, 123, 135, 143, 146, 166, 177, 185, 191, 204, 224, 250, 264, 284, 293, 564, 566, 584, 590, 733, 772, 911, 919, 1186, 1198, 1226, 1230], "highest_longitudinal_frequency_at_gamma_cm-1": 1328, "frequencies_at_zone_boundary_cm-1": {"q = (1/2, 1/2, 0)": [42, 78, 79, 88, 93, 111, 122, 128, 140, 150, 156, 185, 189, 198, 202, 219, 224, 268, 272, 288, 337, 574, 574, 592, 597, 734, 772, 908, 914, 1193, 1213, 1220, 1304], "q = (0, 0, 1/2)": [52, 56, 66, 75, 90, 97, 120, 124, 144, 145, 147, 154, 164, 165, 190, 221, 234, 266, 297, 299, 311, 557, 572, 584, 590, 750, 772, 915, 916, 1186, 1196, 1228, 1248], "q = (1, 0, 1/2)": [59, 62, 73, 95, 102, 114, 121, 138, 144, 146, 148, 154, 188, 208, 218, 219, 246, 269, 282, 294, 318, 566, 566, 603, 611, 742, 768, 912, 915, 1179, 1196, 1239, 1293], "q = (1, 0, 0)": [61, 68, 75, 91, 92, 123, 125, 138, 139, 154, 158, 165, 183, 192, 201, 231, 244, 260, 260, 301, 323, 559, 573, 604, 607, 735, 774, 909, 918, 1179, 1196, 1262, 1281], "q = (1/2, 1/2, 1/2)": [67, 72, 75, 85, 101, 118, 125, 129, 138, 153, 162, 171, 197, 206, 208, 210, 243, 259, 263, 302, 326, 573, 575, 594, 594, 742, 768, 906, 914, 1204, 1223, 1237, 1252]}, "dispersion_cm-1": {"(ζ, 0, 0)": {"ζ = 0": [0, 0, 0, 80, 87, 106, 115, 123, 135, 145, 146, 166, 177, 191, 193, 224, 246, 264, 284, 293, 324, 564, 566, 584, 593, 733, 772, 911, 919, 1186, 1198, 1230, 1327], "ζ = 1/2*": [41, 46, 77, 91, 93, 107, 121, 122, 134, 135, 150, 174, 183, 183, 214, 222, 248, 263, 285, 297, 302, 559, 570, 596, 602, 733, 773, 912, 917, 1183, 1197, 1236, 1311], "ζ = 1": [61, 68, 75, 91, 92, 123, 125, 138, 139, 154, 158, 165, 183, 192, 201, 231, 244, 260, 260, 301, 323, 559, 573, 604, 607, 735, 774, 909, 918, 1179, 1196, 1262, 1281]}, "(0, ζ, 0)": {"ζ = 0": [0, 0, 0, 80, 87, 104, 115, 133, 135, 143, 166, 166, 177, 185, 204, 224, 240, 250, 264, 284, 348, 566, 566, 584, 590, 733, 772, 911, 919, 1186, 1226, 1230, 1302], "ζ = 1/2*": [51, 70, 73, 94, 104, 113, 114, 136, 142, 146, 158, 177, 196, 196, 208, 213, 241, 259, 268, 287, 338, 571, 576, 593, 596, 734, 772, 905, 916, 1193, 1220, 1240, 1282], "ζ = 1": [61, 68, 75, 91, 92, 123, 125, 138, 139, 154, 158, 165, 183, 192, 201, 231, 244, 260, 260, 301, 323, 559, 573, 604, 607, 735, 774, 909, 918, 1179, 1196, 1262, 1281]}, "(0, 0, ζ)": {"ζ = 0": [0, 0, 0, 80, 87, 115, 123, 135, 142, 146, 147, 166, 177, 185, 191, 224, 229, 264, 284, 293, 319, 564, 566, 584, 590, 752, 772, 911, 919, 1186, 1198, 1230, 1243], "ζ = 1/4*": [31, 35, 55, 78, 81, 107, 121, 139, 140, 145, 149, 158, 170, 172, 191, 221, 233, 265, 292, 295, 316, 559, 570, 584, 590, 751, 772, 913, 918, 1186, 1197, 1229, 1246], "ζ = 1/2": [52, 56, 66, 75, 90, 97, 120, 124, 144, 145, 147, 154, 164, 165, 190, 221, 234, 266, 297, 299, 311, 557, 572, 584, 590, 750, 772, 915, 916, 1186, 1196, 1228, 1248]}}, "density_of_states": {"bin_width_cm-1": 100, "percent_of_modes": [14, 28, 18, 3, 0, 11, 1, 6, 0, 6, 0, 3, 9, 0]}, "mean_frequency_cm-1": 428, "mean_frequency_by_element_cm-1": {"Ba": 98, "Sr": 156, "B": 879, "O": 433}, "debye_temperature_of_the_mean_frequency_K": 821, "widest_gap_cm-1": 260, "branch_groups": [{"branches": 21, "range_cm-1": [0, 348], "kinetic_energy_percent": {"O": 52, "Ba": 29, "Sr": 14}}, {"branches": 4, "range_cm-1": [557, 611], "kinetic_energy_percent": {"O": 91}}, {"branches": 1, "range_cm-1": [733, 755], "kinetic_energy_percent": {"B": 80, "O": 19}}, {"branches": 1, "range_cm-1": [768, 774], "kinetic_energy_percent": {"B": 79, "O": 21}}, {"branches": 2, "range_cm-1": [905, 919], "kinetic_energy_percent": {"O": 99}}, {"branches": 4, "range_cm-1": [1179, 1328], "kinetic_energy_percent": {"B": 74, "O": 26}}], "zero_point_energy_meV_per_atom": 79.6, "vibrational_free_energy_meV_per_atom": {"50 K": 79, "100 K": 77, "200 K": 64, "298 K": 45, "600 K": -50, "1000 K": -227}, "vibrational_entropy_J_per_K_mol_atoms": {"50 K": 2.3, "100 K": 7.4, "200 K": 16.1, "298 K": 22.6, "600 K": 36.5, "1000 K": 48.2}, "isochoric_heat_capacity_J_per_K_mol_atoms": {"50 K": 4.6, "100 K": 10.0, "200 K": 15.0, "298 K": 17.7, "600 K": 21.9, "1000 K": 23.7}, "isochoric_specific_heat_at_298_K_J_per_g_K": 0.406, "mean_on_site_force_constant_N_per_m": {"Ba": 94, "Sr": 153, "B": 590, "O": 273}, "rms_displacement_along_one_axis_at_298_K_Å": {"Ba": 0.095, "Sr": 0.086, "B": 0.085, "O": 0.108}, "rms_displacement_along_one_axis_at_0_K_Å": {"Ba": 0.038, "Sr": 0.039, "B": 0.054, "O": 0.064}, "rms_displacement_by_axis_at_298_K_Å": {"Ba": {"a": 0.08, "b": 0.092, "c": 0.109}, "Sr": {"a": 0.083, "b": 0.086, "c": 0.088}, "B": {"a": 0.08, "b": 0.084, "c": 0.091}, "O": {"a": 0.096, "b": 0.096, "c": 0.129}}}, "structure": {"cell": {"a": 9.827, "b": 5.492, "c": 6.896, "beta": 119.61}, "sites": [["Ba", "4i", 0.2063, 0, 0.683], ["Sr", "2a", 0, 0, 0], ["B", "4i", 0.4485, 0, 0.2555], ["O", "4i", 0.2882, 0, 0.1666], ["O", "8j", 0.0303, 0.2825, 0.2946]], "relaxed_in": "r²SCAN", "starting_structure": "a calculated one, made by putting other elements into a structure from the Materials Project or the Crystallography Open Database and relaxing it with the learned potential PET-OMat"}, "ground_state": {"method": "r²SCAN", "program": "dft", "energy_above_hull_meV_per_atom": 0, "magnetic_order": "none"}, "notes_on_the_results": {"notes": ["The zone's boundary is listed only where a wave doubles the cell. The softest mode there has 67% of its kinetic energy on Ba, 19% on Sr and 14% on O, and moves the atoms mostly along c. O moves furthest."]}, "run_times": {"this_property": ["r²SCAN single point, 23 runs (11 atoms, 96 k-points): 11 to 21 s each on 4 vCPUs (AMD EPYC), summing to 6.6 min.", "r²SCAN single point, 69 runs (22 atoms, 48 k-points): 8 to 13 s each on 16 vCPUs, summing to 12 min.", "r²SCAN DFPT permittivity and Born charges with their ground state (11 atoms, 60 k-points, further k-points of its own for the field's response): 10 s on 16 vCPUs (AMD EPYC).", "phonopy, phonon spectrum and thermal properties from given force constants (11 atoms): 13 s on 4 vCPUs (Intel Xeon).", "phonopy, phonon density of states from given force constants (11 atoms): 6 s on 4 vCPUs (Intel Xeon).", "phonopy, phonon dispersion from given force constants (11 atoms): 2 s on 4 vCPUs (Intel Xeon).", "Together these used 3.6 vCPU-hours."]}}